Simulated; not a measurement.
{"series": "F as an interstitial at the grain boundaries of WSi2 (C11b)", "what_changes": "the boundary", "about": "These values are gathered from the members' own records, and the series may have further members that aren't given here. A pair of members is compared in the methods that have both. The methods disagree on it if two put it in opposite orders, each by more than any stated margin, and it's otherwise too close to tell if one is within that margin. Signs are counted likewise. A percentage is null where the mean size is within the margin. Agreement between methods doesn't show that they're right.", "quantities": [{"quantity": "segregation energy, in eV: the guest's lowest form at the boundary less its lowest in the bulk, so negative where it's bound", "methods_and_checks": ["r²SCAN relaxations, from a learned potential's search, with the other methods as single points on those structures, scaled to their own lattices. They're at 0 K, with one guest in a small periodic cell. A guest is kept to its named sort of site, in the bulk too, though it may prefer another. In our tests on 6 cases in conducting compounds, twice the area moved the lowest segregation energy by 0.03 eV on average (3% of the mean size, and at most 0.05 eV), and the change in the work of separation by 0.02 eV on average (2% of the mean size, and at most 0.03 eV). Harder searches on other potentials found a form over 0.05 eV lower, in the bulk or at the boundary, in 1 of 20 random cases, and on the faces in 1 of 20. The wider cells were of NiAl, RuAl and TiN, the searches were in those, ZrN and TaN, and neither had a silicide or an antisite. An added guest in a conducting compound has many forms. The perfect crystal's energy, from which a segregation energy counts, is corrected to a cell of 432 sites, by a method's own change there, or else by that of r²SCAN (or RPBE, for RPBE+D4). In MoSi2 and WSi2 a defect's energy can converge slowly with the cell's size. So a weak binding's sign may differ at a lower coverage. Too few measurements could be compared to pass or fail our segregation energies in conducting compounds. Against the only one, a loosely measured free energy in NiAl, r²SCAN bound the guest too strongly, by 438% of the measured size."], "members": [{"member": "(103)[010] symmetric tilt boundary", "r²SCAN": -1.77, "PBEsol": -1.75, "RPBE": -1.77}, {"member": "(211) twin boundary", "r²SCAN": -3.12, "PBEsol": -3.11, "RPBE": -3.01}, {"member": "(112)[1-10] symmetric tilt boundary", "r²SCAN": -3.25, "PBEsol": -3.32, "RPBE": -3.19}, {"member": "(114)[1-10] symmetric tilt boundary", "r²SCAN": -3.49, "PBEsol": -3.3, "RPBE": -3.29}], "agreement": {"margin": 0.05, "all methods": {"on_each_member's_sign": {"agree": 4, "disagree": 0}, "on_each_pair's_order": {"agree": 5, "disagree": 0, "too_close_to_tell": 1}}, "PBEsol against r²SCAN": {"on_each_member's_sign": {"agree": 4, "disagree": 0}, "on_each_pair's_order": {"agree": 5, "disagree": 0, "too_close_to_tell": 1}, "mean_difference": 0.0375, "mean_absolute_difference_as_percent_of_the_mean_size": 2.5, "mean_absolute_difference_in_changes_between_members_as_percent_of_their_mean_size": 14.9}, "RPBE against r²SCAN": {"on_each_member's_sign": {"agree": 4, "disagree": 0}, "on_each_pair's_order": {"agree": 6, "disagree": 0}, "mean_difference": 0.0925, "mean_absolute_difference_as_percent_of_the_mean_size": 3.2, "mean_absolute_difference_in_changes_between_members_as_percent_of_their_mean_size": 12.3}}}, {"quantity": "change in the ideal work of separation, in eV for each guest, when the boundary is parted into two free faces, with the guest in its lowest form on or just under either face", "methods_and_checks": ["r²SCAN relaxations, from a learned potential's search, with the other methods as single points on those structures, scaled to their own lattices. They're at 0 K, with one guest in a small periodic cell. A guest is kept to its named sort of site, in the bulk too, though it may prefer another. In our tests on 6 cases in conducting compounds, twice the area moved the lowest segregation energy by 0.03 eV on average (3% of the mean size, and at most 0.05 eV), and the change in the work of separation by 0.02 eV on average (2% of the mean size, and at most 0.03 eV). Harder searches on other potentials found a form over 0.05 eV lower, in the bulk or at the boundary, in 1 of 20 random cases, and on the faces in 1 of 20. The wider cells were of NiAl, RuAl and TiN, the searches were in those, ZrN and TaN, and neither had a silicide or an antisite. An added guest in a conducting compound has many forms. Too few measurements could be compared to pass or fail our changes to cohesion in conducting compounds. r²SCAN had the right sign for 0 of 2 guests that mechanical tests find to strengthen NiAl's boundaries, or for 2 of 2 with the guest left where the cut finds it. No other compound was checked."], "members": [{"member": "(103)[010] symmetric tilt boundary", "r²SCAN": -5.04, "PBEsol": -5.01, "RPBE": -5.08}, {"member": "(211) twin boundary", "r²SCAN": -3.78, "PBEsol": -3.7, "RPBE": -3.76}, {"member": "(112)[1-10] symmetric tilt boundary", "note": "In a form that counts on the faces, the pushed Si atom lies 4.1 Å from the guest. So they're nearly two separate defects, which may gain more by parting further than was allowed.", "r²SCAN": -3.45, "PBEsol": -3.5, "RPBE": -3.59}, {"member": "(114)[1-10] symmetric tilt boundary", "note": "In a form that counts on the faces, the pushed Si atom lies 4.9 Å from the guest. So they're nearly two separate defects, which may gain more by parting further than was allowed.", "r²SCAN": -3.9, "PBEsol": -4.19, "RPBE": -4.09}], "agreement": {"margin": 0.05, "all methods": {"on_each_member's_sign": {"agree": 4, "disagree": 0}, "on_each_pair's_order": {"agree": 6, "disagree": 0}}, "PBEsol against r²SCAN": {"on_each_member's_sign": {"agree": 4, "disagree": 0}, "on_each_pair's_order": {"agree": 6, "disagree": 0}, "mean_difference": -0.0575, "mean_absolute_difference_as_percent_of_the_mean_size": 2.8, "mean_absolute_difference_in_changes_between_members_as_percent_of_their_mean_size": 24.3}, "RPBE against r²SCAN": {"on_each_member's_sign": {"agree": 4, "disagree": 0}, "on_each_pair's_order": {"agree": 6, "disagree": 0}, "mean_difference": -0.0875, "mean_absolute_difference_as_percent_of_the_mean_size": 2.4, "mean_absolute_difference_in_changes_between_members_as_percent_of_their_mean_size": 14.9}}}]}